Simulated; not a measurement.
{"formula": "VRu", "space_group": "P2/m", "property": "electric field gradients and quadrupole couplings", "method": {"name": "r²SCAN", "program": "dft", "known_error": "In our tests on 74 crystals, none a known magnet or with a U, 83 quadrupole couplings lay typically 10% from the measured ones, but small ones can be far off, and in four salts with nearly degenerate d orbitals Fe's Mössbauer splittings were mostly 1.6 to 3 times too large."}, "notes": ["The gradients are for atoms at rest. Vzz is the tensor's principal value of largest size. A coupling is the size of eQVzz/h, for the isotope's tabulated quadrupole moment Q (Stone, IAEA, INDC(NDS)-0833, 2021). A site's number counts its element's sites in the structure's order.", "The gradients are those of the magnetic state, whose order, uneven filling of the orbitals or slight distortion can give a site a gradient or an asymmetry that the structure's symmetry forbids. Where it makes a site's atoms differ, the largest is given. An NQR line leaves out the hyperfine field of that order, which would split it.", "The remaining notes are on the crystal's structure and ground state.", "r²SCAN can give a metal moments that are too large, or that the real one lacks, and can choose the wrong order."], "caution": "Some of these results are doubtful; see the notes after them.", "structure": {"cell": {"a": 4.305, "b": 2.906, "c": 6.637, "beta": 103.88}, "sites": [["V", "1a", 0, 0, 0], ["V", "2m", 0.3688, 0, 0.6493], ["Ru", "1e", 0.5, 0.5, 0], ["Ru", "2n", 0.1144, 0.5, 0.3134]], "relaxed_in": "r²SCAN", "starting_structure": "a calculated one from the Alexandria database"}, "values": {"sites": {"V1": {"Vzz_1e21_V_per_m2": 1.69, "asymmetry": 0.28, "Vzz_axis": "at 81° to its shortest bond (to Ru)", "isotope": "51V", "quadrupole_coupling_size_MHz": 2.12, "highest_NQR_line_MHz": 0.451}, "V2": {"Vzz_1e21_V_per_m2": -1.04, "asymmetry": 0.09, "Vzz_axis": "at 25° to its shortest bond (to V)", "isotope": "51V", "quadrupole_coupling_size_MHz": 1.31, "highest_NQR_line_MHz": 0.281}, "Ru1": {"Vzz_1e21_V_per_m2": 3.07, "asymmetry": 0.01, "isotope": "101Ru", "quadrupole_coupling_size_MHz": 34.1, "highest_NQR_line_MHz": 10.2}, "Ru2": {"Vzz_1e21_V_per_m2": -2.39, "asymmetry": 0.42, "isotope": "101Ru", "quadrupole_coupling_size_MHz": 26.5, "highest_NQR_line_MHz": 7.71}}}, "ground_state": {"method": "r²SCAN", "program": "dft", "energy_above_hull_meV_per_atom": 7, "magnetic_order": "antiferromagnetic"}, "notes_on_the_results": {"notes": ["By Löwdin's projections, V1's d orbitals hold 3.81 electrons, and dxy + dx²−y² − (dxz + dyz)/2 − dz² is +0.07, with z along the axis of Vzz; V2's d orbitals hold 3.83 electrons, and dxy + dx²−y² − (dxz + dyz)/2 − dz² is −0.08, with z along the axis of Vzz. These counts move charge from anions to cations, so they compare only between sites with like neighbours, and to about 0.03 electron. A positive imbalance makes Vzz more positive, but uneven p orbitals, which aren't counted, often outweigh it.", "At Ru1 and Ru2, a coarser mesh of k-points may change the gradient by up to a quarter, or by 0.04 × 10²¹ V/m² where it is small.", "The remaining notes are on the crystal's structure and ground state.", "The crystal's relaxation began in space group Amm2 with 6 atoms in the primitive cell, and didn't keep that symmetry.", "Against the structure on which the magnetic orders were first compared, the lowest one's relaxation strains the crystal by up to 4.5% and shifts atoms by up to 0.13 Å."]}, "run_times": {"this_property": ["r²SCAN single point with electric field gradients, 2 runs (12 atoms, spin-polarised): 35 s (546 k-points) and 1.8 min (1,152 k-points) on 16 vCPUs (Intel Xeon).", "r²SCAN single point (12 atoms, 546 k-points, spin-polarised): 70 s on 16 vCPUs (Intel Xeon).", "Together these used 57 vCPU-minutes."]}}